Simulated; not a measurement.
{"formula": "NbMoS4", "space_group": "Cmm2", "property": "one free layer's structure and bands, and the energy to peel it off the crystal", "method": {"name": "r²SCAN+rVV10, with HSE06 for the gap that is marked so", "program": "dft", "known_error": "Layers with moments or a Hubbard U are all but untested against measurement, and in our tests of r²SCAN+rVV10 on others its exfoliation energies lay within the wide scatter of measurements for three crystals and 35% under the one measurement for a fourth, the gaps of 11 monolayers were on average a fifth narrower than tunnelling spectra give on a substrate (which itself narrows them), and the ionisation energies of three dichalcogenides were within 0.15 eV of the usual values on a substrate, so that with the narrow gaps their affinities came out 0.4 to 0.6 eV too large, while wide-gap BN's ionisation energy was 1.5 eV too small. Those tests were all without HSE06."}, "notes": ["The gap is called direct or indirect in the zone of the layer's magnetic cell.", "The layer's values leave out spin–orbit coupling.", "The free layer keeps the order of spins that it has within the crystal, and no other was tried.", "The shortest contact between the crystal's layers is S–S.", "The layer was relaxed with about 14 Å of vacuum between its images, keeping its symmetry, and wasn't tested for distortions or unstable vibrations. Its cell is converged to about 0.3% by its stress, with any steps made between relaxations in fixed cells.", "The space group and the ground state are the bulk crystal's, as are the sizes of the errors in the later notes, though their warnings about the method hold for the layer too.", "The remaining notes are on the crystal's structure and ground state.", "r²SCAN+rVV10 can choose the wrong magnetic order, or give one to a crystal that really has none."], "caution": "Some of these results are doubtful; see the notes after them.", "structure": {"free_layer": {"layer_group_in_its_standard_setting": "pm2m", "cell": {"a": 6.544, "b": 6.544, "gamma": 120.03}, "columns": ["element", "x", "y", "height_Å", "moment_within_its_sphere_μB"], "atoms": [["Nb", 0.0013, 0.9987, 0.0, 0.0], ["Nb", 0.5013, 0.4987, 0.0, 0.0], ["Mo", 0.4955, 0.0044, 0.0, 0.27], ["Mo", 0.9956, 0.5044, 0.0, -0.27], ["S", 0.3335, 0.1665, -1.566, 0.0], ["S", 0.8335, 0.6665, -1.566, 0.0], ["S", 0.3292, 0.6708, -1.522, 0.0], ["S", 0.8292, 0.1708, -1.522, 0.0], ["S", 0.3292, 0.6708, 1.522, 0.0], ["S", 0.8292, 0.1708, 1.522, 0.0], ["S", 0.3335, 0.1665, 1.566, 0.0], ["S", 0.8335, 0.6665, 1.566, 0.0]], "relaxed_in": "r²SCAN+rVV10"}, "bulk_crystal": {"cell": {"a": 3.273, "b": 12.301, "c": 5.656}, "sites": [["Nb", "2a", 0, 0, 0], ["Mo", "2b", 0, 0.5, 0.4896], ["S", "4e", 0, 0.1238, 0.656], ["S", "4e", 0, 0.3729, 0.1648]], "relaxed_in": "r²SCAN+rVV10", "starting_structure": "a calculated one from the Open Quantum Materials Database"}}, "values": {"exfoliation_energy_meV_per_Å2": 22.7, "exfoliation_energy_meV_per_atom": 70, "exfoliation_energy_from_a_better_stacking_meV_per_Å2": 24.7, "layer_band_gap_eV": 0.23, "layer_gap_is_direct": false, "layer_least_direct_gap_eV": 0.36, "layer_valence_top_at": "a point 0.7 of the way from Γ to K", "layer_conduction_bottom_at": "M", "layer_band_gap_hse06_eV": 0.72, "layer_ionisation_energy_eV": 6.31, "layer_electron_affinity_eV": 6.08, "layer_magnetic_order": "antiferromagnetic", "layer_thickness_between_outermost_nuclei_Å": 3.13, "layer_strain_when_freed_percent": {"least": -0.1, "greatest": 0.2}, "layer_spacing_in_the_crystal_Å": 6.15, "shortest_contact_between_layers_Å": 3.43}, "ground_state": {"method": "r²SCAN+rVV10", "program": "dft", "energy_above_hull_meV_per_atom": 19, "magnetic_order": "antiferromagnetic"}, "notes_on_the_results": {"notes": ["By an estimate from runs of rigid layers, the crystal would gain 2.0 meV/Å² by sliding its layers to another stacking.", "Where the edges lie is less sure than the gap, since other valleys may come close.", "In HSE06, by the DFT code, at the same positions and without spin–orbit coupling, the layer's gap is 0.72 eV. The crystal's gap in HSE06 is 0.53 eV.", "The cell given is the layer's magnetic one, with 2 times the area of its chemical cell.", "The remaining notes are on the crystal's structure and ground state.", "Another structure of this formula, one from the Materials Project in space group Pm, lies 6 meV per atom below the crystal.", "Only some starts reach its moments, and DFT often gives such a metal moments that the real one lacks, so this one's may not be real.", "In r²SCAN+rVV10, a gap as narrow as this crystal's is often half the real one, or less."]}, "run_times": {"this_property": ["r²SCAN+rVV10 single point, 28 runs (12 atoms, spin-polarised): from 19 s (81 k-points, cell with vacuum) to 1.9 min (891 k-points) on 16 vCPUs (AMD EPYC), summing to 42 min.", "r²SCAN+rVV10 single point (12 atoms, 25 k-points, spin-polarised, cell with vacuum): 26 s on 4 vCPUs (AMD EPYC).", "r²SCAN+rVV10 relaxation in a fixed cell, 4 runs (12 atoms, 81 k-points, spin-polarised, cell with vacuum): from 24 s to 39 s (both of those: 5 steps) on 16 vCPUs (AMD EPYC), summing to 2.0 min.", "r²SCAN+rVV10 single point with band energies, 3 runs (12 atoms, 25 k-points, spin-polarised, cell with vacuum): from 15 s (bands at 10 k-points) to 33 s (bands at 60 k-points) on 16 vCPUs (AMD EPYC), summing to 71 s.", "HSE06 single point with band energies, 7 runs (12 atoms, spin-polarised): from 46 s (30 k-points, bands at 11 k-points) to 2.6 min (12 k-points, bands at 17 k-points) on 16 vCPUs (AMD EPYC), summing to 9.0 min.", "HSE06 single point with band energies (12 atoms, 12 k-points, bands at 8 k-points, spin-polarised): 49 s on 32 vCPUs (AMD EPYC).", "PBEsol+U single point, 4 runs (12 atoms, spin-polarised): from 9 s (18 k-points) to 14 s (9 k-points, cell with vacuum) on 4 vCPUs (AMD EPYC), summing to 49 s.", "PBEsol+U search for the lowest filling of the orbitals, 2 runs (12 atoms, spin-polarised, light settings): 27 s (18 k-points) and 44 s (9 k-points, cell with vacuum) on 4 vCPUs (AMD EPYC).", "Together these used 15 vCPU-hours."]}}